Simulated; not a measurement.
{"formula": "Mg4Pt3Zn", "space_group": "I4/mmm", "property": "orbital make-up of the electronic states", "method": {"name": "r²SCAN, with Löwdin's projections of the states", "program": "our DFT code", "known_error": "In our tests on 61 crystals, our DFT code and VASP agreed within 0.05 eV on a centre and 1 point on a share nine times in ten, but another choice of orbitals often changes a share by 10 to 60% of itself, and typically moves a centre by 0.1 eV, or by 0.3 for an early metal's d and 0.7 for a metal's p."}, "notes": ["Our DFT code projects the states on free atoms' orbitals, made orthogonal by Löwdin's method, and our own script averages over energy, so counts and shares are approximate.", "A shell's centre is the mean energy of the middle 80% of its filled states, over all its element's atoms, and its marks are the means around their 10% and 90% points. Its count includes its share of the bonds, so a formally empty shell has one too.", "In our tests against measurement (in arXiv:1505.05245 and arXiv:2007.11150), r²SCAN put the d states of Zn and Cd 1.6 to 3.2 eV too high.", "Energies are from the Fermi level, and states are counted down to −12 eV, or −17 for Zn 3d. A shell may have gaps between its marks, so its centre is a mean and needn't be a level. Weight in a distant band can pull a mark far out, and the centre too.", "Densities of states are of both spins, and are converged to about 5%, except beside narrow peaks and in dips. Those at the Fermi level are averaged over about 0.1 eV, so beside a steep edge they take in its tail.", "These states are calculated without spin–orbit coupling, which would split Pt 5d."], "caution": "Some of these results are doubtful; see the notes after them.", "values": {"filled_shells": {"Pt 5d": {"electrons_per_atom": 9.4, "centre_eV": -3.41, "lower_mark_eV": -4.9, "upper_mark_eV": -2.1}, "Zn 3d": {"electrons_per_atom": 10.0, "centre_eV": -7.73, "lower_mark_eV": -7.8, "upper_mark_eV": -7.6}}, "states_at_the_fermi_level_per_eV_per_atom": 0.29, "mean_states_per_eV_per_atom_in_ranges_from_the_fermi_level": {"−1.5 to 0 eV": 0.29, "−0.3 to 0 eV": 0.29, "0 to 0.3 eV": 0.27, "0 to 1.5 eV": 0.28}, "shares_at_the_fermi_level_percent": {"Pt 5d": 24, "the rest": 76}, "states_at_the_fermi_level_per_eV_per_atom_of_its_element": {"Pt 5d": 0.19, "Zn 3d": 0.006}}, "structure": {"cell": {"a": 4.235, "c": 14.104}, "sites": [["Mg", "8g", 0, 0.5, 0.1291], ["Pt", "2a", 0, 0, 0], ["Pt", "4e", 0, 0, 0.2516], ["Zn", "2b", 0, 0, 0.5]], "relaxed_in": "r²SCAN", "starting_structure": "a calculated one from the Alexandria database"}, "ground_state": {"method": "r²SCAN", "program": "our DFT code", "energy_above_hull_meV_per_atom": 44, "magnetic_order": "none"}, "notes_on_the_results": {"notes": ["Within 1.5 eV of the Fermi level the density of states, per eV and atom and averaged over about 0.1 eV, is highest (0.33) at +0.80 eV. Within 1.5 eV of the Fermi level it is lowest (0.24) at +0.30 eV.", "The rest of the states lies in shells that aren't named, such as most elements' outer s, or in no orbital, as between the atoms. At the Fermi level it is so large that the named shells are a poor description. Most metals' empty p shells aren't projected on, so their neighbours' counts and shares take in part of that weight."]}, "run_times": {"this_property": ["Our DFT code, r²SCAN single point with density of states (8 atoms, 9×9×9 k-mesh, 16×16×16 k-mesh for the density of states): 16 s on 16 vCPUs (AMD EPYC)."]}}